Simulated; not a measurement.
{"formula": "MgFeP4O12", "space_group": "C2/c", "property": "lattice thermal conductivity", "of": {"temperature_K": 300}, "method": {"name": "the phonons' Boltzmann equation with three-phonon, four-phonon and isotope scattering but none by spins, and wave-like tunnelling between branches, on forces from r²SCAN+U", "program": "The DFT code, and phono3py 4.13, with our own scripts for the force constants, the four-phonon rates and the isotopes' scattering", "known_error": "In our test of r²SCAN near 300 K on 44 crystals that are bonded in three dimensions, it lay typically 13% above single crystals' measured values and 50% above polycrystals', and one in ten was off by a factor of 2. None of those was a metal or a magnet, or held hydrogen. Our first tests had four-phonon rates from the quartic constants alone. With this record's method, on r²SCAN's or r²SCAN+rVV10's forces from the DFT code, 68 crystals' conductivities near 300 K lay a median of 12% above their measured values, and missed them by a factor of 1.3 on average. Most of those have no molecular ion."}, "notes": ["The crystal is taken as perfectly ordered, and any mixing of its elements on one kind of site, as in a solid solution, would usually lower the conductivity, and greatly if their masses differ widely.", "The conductivity is a mean over directions, for the perfect lattice as it is at 0 K, whether or not that survives to this temperature.", "The force constants were fitted to the forces in 70 randomly displaced supercells, with Born charges found by perturbation theory with PBEsol+U, on the crystal as relaxed in that, with a U of 3.5 eV on Fe.", "The forces are those of the antiferromagnetic state that was calculated, at 0 K. Heat that the spins carry is left out, and so is their scattering of phonons. That scattering would lower the lattice's part, above all where the spins are disordered. In our test at 300 K, MnF₂, MnO and MnTe, and NiO and Fe₂O₃ with a U, came out at 0.7 to 1.4 times their measured conductivities, but Cr₂O₃ at 3.4 times.", "The strongest bonds set the cubic forces' share, which says little of a loosely held atom.", "The carriers' medians are weighted by the heat that each mode carries, and that of the free path needn't be the product of the other two. These medians follow whichever modes still carry the heat, so more scattering can raise them.", "Branches are counted from the lowest at each wavevector.", "The phonons' mesh has 150 wavevectors, and a listed mode's share of the heat is that of all its equivalent wavevectors together. The modes nearest Γ also stand for the longer waves that the mesh misses, so their shares, and those of the lowest frequencies, depend on the mesh. The four-phonon rates are sampled at random, so the lifetime and share of a mode that is scattered mostly that way can be far off.", "Tunnelling between branches is in the conductivity, and is left out of the shares of the heat and of the medians.", "An element's sites are numbered in the order in which the structure lists them.", "The heat capacity and the diffusivity too are the vibrations' alone.", "Wavevectors q are in the reciprocal axes of the conventional cell.", "The remaining notes are on the crystal's structure and ground state.", "In our tests on oxides, the gap in r²SCAN with a U missed measured ones by 0.5 eV on average, and was about as often too wide as too narrow.", "r²SCAN+U can choose the wrong magnetic order, or give one to a crystal that really has none."], "values": {"conductivity_W_per_m_K": 2.6, "conductivity_by_axis_W_per_m_K": {"a": 2.3, "b": 3.1, "c": 2.5}, "isotopically_pure_conductivity_W_per_m_K": 2.6, "conductivity_in_100_nm_grains_W_per_m_K": 2.1, "conductivity_by_axis_within_one_100_nm_grain_W_per_m_K": {"a": 1.9, "b": 2.4, "c": 2.0}, "frequency_below_which_heat_is_carried_in_100_nm_grains_cm-1": {"50%": 71, "90%": 259}, "percent_of_heat_by_the_lowest_three_branches_in_100_nm_grains": 56, "lattice_thermal_diffusivity_mm2_per_s": 1.2, "isochoric_heat_capacity_MJ_per_m3_K": 2.18, "heat_carriers": {"median_free_path_nm": 20, "median_speed_km_per_s": 3.2, "median_lifetime_ps": 5.6, "percent_of_heat_capacity_that_carries_half_the_heat": 0.64}, "frequency_below_which_heat_is_carried_cm-1": {"50%": 61, "90%": 211}, "percent_of_heat_by_frequency_cm-1": {"0 to 50": 35, "50 to 100": 35, "100 to 150": 12, "150 to 200": 7, "200 to 250": 3, "250 to 300": 2, "300 to 350": 2, "over 350": 5}, "percent_of_heat_by_branch": {"1": 22, "2": 27, "3": 16, "4": 2, "5": 2, "6": 2, "7 to 108": 30}, "modes_that_carry_the_most_heat": [{"branch": 3, "at": "q = (0, 1/5, 0)", "equivalent_wavevectors": 2, "frequency_cm-1": 54, "speed_km_per_s": 6.4, "lifetime_ps": 14, "percent_of_heat": 5.6}, {"branch": 2, "at": "q = (0, 1/5, 1/5)", "equivalent_wavevectors": 4, "frequency_cm-1": 40, "speed_km_per_s": 3.6, "lifetime_ps": 19, "percent_of_heat": 4.3}, {"branch": 2, "at": "q = (1/3, 0, −1/5)", "equivalent_wavevectors": 2, "frequency_cm-1": 37, "speed_km_per_s": 3.7, "lifetime_ps": 18, "percent_of_heat": 3.0}, {"branch": 1, "at": "q = (0, 1/5, 0)", "equivalent_wavevectors": 2, "frequency_cm-1": 30, "speed_km_per_s": 3.6, "lifetime_ps": 23, "percent_of_heat": 3.0}, {"branch": 1, "at": "q = (1/3, 1/5, −1/5)", "equivalent_wavevectors": 4, "frequency_cm-1": 42, "speed_km_per_s": 3.2, "lifetime_ps": 15, "percent_of_heat": 2.8}, {"branch": 1, "at": "q = (0, 0, 1/5)", "equivalent_wavevectors": 2, "frequency_cm-1": 28, "speed_km_per_s": 3.6, "lifetime_ps": 23, "percent_of_heat": 2.8}, {"branch": 2, "at": "q = (1/3, 1/5, 0)", "equivalent_wavevectors": 4, "frequency_cm-1": 50, "speed_km_per_s": 3.6, "lifetime_ps": 12, "percent_of_heat": 2.7}, {"branch": 3, "at": "q = (1/3, 0, −1/5)", "equivalent_wavevectors": 2, "frequency_cm-1": 52, "speed_km_per_s": 5.0, "lifetime_ps": 8.6, "percent_of_heat": 2.6}], "heat_capacity_weighted_anharmonic_linewidth_percent_of_frequency": 1.9, "cubic_forces_at_classical_thermal_displacements_percent_of_harmonic": 13, "four_phonon_percent_of_heat_carrying_phonons_scattering": 19, "tunnelling_percent_of_conductivity": 16}, "structure": {"cell": {"a": 11.86, "b": 8.301, "c": 10.035, "beta": 119.12}, "sites": [["Mg", "4e", 0, 0.5497, 0.25], ["Fe", "4c", 0.25, 0.25, 0], ["P", "8f", 0.01, 0.2392, 0.4784], ["P", "8f", 0.1965, 0.009, 0.6957], ["O", "8f", 0.0316, 0.379, 0.4044], ["O", "8f", 0.0436, 0.2638, 0.9143], ["O", "8f", 0.0787, 0.1113, 0.1501], ["O", "8f", 0.1428, 0.1426, 0.5647], ["O", "8f", 0.198, 0.4241, 0.8185], ["O", "8f", 0.2284, 0.0788, 0.8452]], "relaxed_in": "r²SCAN+U (U = 2.5 eV on Fe)", "starting_structure": "a calculated one from the Materials Project"}, "ground_state": {"method": "r²SCAN+U", "program": "dft", "energy_above_hull_meV_per_atom": 0, "magnetic_order": "antiferromagnetic"}, "notes_on_the_results": {"notes": ["The isotopes' scattering is by Tamura's formula, with each atom's density of modes from our own sum over 9,259 wavevectors, in place of phono3py's widths.", "The four-phonon rates are our own sum of the golden rule. Beside the quartic constants, their amplitude has the cubic ones in second order, which cancel much of the quartic term where stiff bonds swing.", "Resonances, which the three-phonon rates already count, are subtracted from the four-phonon ones, and a rate that then falls below zero is set to zero.", "The mean conductivity may not be converged, since in the relaxation-time approximation it changes by 12% between a coarser mesh of phonons and this one.", "The conductivity along a may not be converged, since the mesh of phonons has no more wavevectors along a than the coarser one that checks it.", "The conductivity would be 22% higher without four-phonon scattering, and unchanged in the relaxation-time approximation.", "Our own correction for the longest sound waves, which phono3py's mesh samples poorly, gives 15% of the conductivity.", "The grains' walls are taken to scatter every phonon. The conductivity in grains includes 0.44 W/(m K) of tunnelling, which was calculated again with the walls' scattering added to the modes' widths. The values by axis within one grain include tunnelling.", "Tunnelling isn't calculated again for the mean values without four-phonon scattering and with one isotope of each element, but is held at 0.44 W/(m K).", "By the fitted force constants, the lowest optical mode at Γ is 77 cm⁻¹, with 92% of its kinetic energy on O (34% on O3 and 34% on O4); and the lowest mode of the waves that double the cell, at the zone-boundary point q = (1, 0, 0), is 55 cm⁻¹, with 81% of its kinetic energy on O (32% on O3 and 24% on O4) and 12% on Fe. A mode can be low because its atoms are heavy, so these shares needn't show which atom is held most loosely.", "A separate calculation of its harmonic spectrum, by frozen waves, found no imaginary mode at its own wavevectors."]}, "run_times": {"this_property": ["Drawing of randomly displaced supercells: 5 s on 4 vCPUs (AMD EPYC).", "r²SCAN+U single point, 74 runs (spin-polarised): from 20 s (108 atoms, 2 k-points) to 2.4 min (180 atoms, 6 k-points) on 16 vCPUs, summing to 75 min.", "PBEsol+U single point, 3 runs (36 atoms, spin-polarised): from 14 s (30 k-points) to 47 s (100 k-points) on 16 vCPUs (AMD EPYC), summing to 77 s.", "PBEsol+U search for the lowest filling of the orbitals (36 atoms, 9 k-points, spin-polarised, light settings): 17 s on 4 vCPUs (AMD EPYC).", "PBEsol+U relaxation (36 atoms, 30 k-points, spin-polarised, 7 steps): 23 s on 16 vCPUs (AMD EPYC).", "PBEsol+U single point with band energies, 2 runs (36 atoms, 100 k-points, spin-polarised): 45 s (bands at 76 k-points) and 57 s (bands at 70 k-points) on 16 vCPUs (AMD EPYC).", "PBEsol+U DFPT permittivity and Born charges with their ground state (36 atoms, 30 k-points, further k-points of its own for the field's response, spin-polarised): 5.2 min on 16 vCPUs (AMD EPYC).", "phono3py and our own script, phonon Boltzmann transport with three-phonon scattering and randomly sampled four-phonon processes, after a fit of force constants to given forces (36 atoms, 150 three-phonon q-points): 17 min on 16 vCPUs (AMD EPYC).", "Together these used 27 vCPU-hours."]}}